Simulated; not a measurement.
{"formula": "Ti4NiGa3", "space_group": "Pmm2", "property": "Bader charges", "method": {"name": "r²SCAN, with Bader's analysis of the density", "program": "our DFT code", "known_error": "In our tests on over 100 crystals, our DFT code's and VASP's mean charges of an element differed by 0.01 e in the median, and by about 0.3 e at most, in perchlorates, where our DFT code's match a calculation with all the electrons."}, "notes": ["Sites are numbered by element in the order of the structure's list, and are given only where an element's atoms differ by 0.05 e or more.", "A Bader charge is not an oxidation state: in a salt it's usually smaller, and in an alloy it also counts how the atoms share the space.", "Our own script averages the atoms' charges, and gives any maximum of the density on a bond between two like atoms of a non-metal or metalloid to those atoms.", "Electrons between the atoms, as in an electride, count as an atom's unless the density has a maximum there."], "caution": "The crystal's structure or ground state is in some doubt; see the notes after the results.", "values": {"mean_charges_e": {"Ti": 1.16, "Ni": -1.31, "Ga": -1.12}, "charges_of_unlike_sites_e": {"Ti1": 1.13, "Ti2": 1.1, "Ti3": 1.16, "Ti4": 1.26, "Ga1": -1.18, "Ga2": -1.07, "Ga3": -1.1}, "mean_basin_volumes_Å3": {"Ti": 11.7, "Ni": 17.8, "Ga": 19.4}}, "structure": {"cell": {"a": 3.092, "b": 3.976, "c": 10}, "sites": [["Ti", "1a", 0, 0, 0], ["Ti", "1b", 0, 0.5, 0.3385], ["Ti", "1c", 0.5, 0, 0.5195], ["Ti", "1d", 0.5, 0.5, 0.8251], ["Ni", "1a", 0, 0, 0.7528], ["Ga", "1b", 0, 0.5, 0.6033], ["Ga", "1c", 0.5, 0, 0.251], ["Ga", "1d", 0.5, 0.5, 0.094]], "relaxed_in": "r²SCAN", "starting_structure": "a calculated one from the Alexandria database"}, "ground_state": {"method": "r²SCAN", "program": "our DFT code", "energy_above_hull_meV_per_atom": 96, "magnetic_order": "ferromagnetic", "kind_of_order_is_decided_in_this_method": false}, "notes_on_the_results": {"notes": ["The remaining notes are on the crystal's structure and ground state.", "The magnetic order is undecided, since the lowest states are too close to rank with confidence. DFT often gives a metal weak moments that the real one lacks, so this one's may not be real."]}, "run_times": {"this_property": ["Our DFT code, r²SCAN single point with Bader charges (8 atoms, 720 k-points, spin-polarised): 54 s on 16 vCPUs (AMD EPYC)."]}}